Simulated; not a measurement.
{"formula": "Sr2Pt(OH)8", "space_group": "P2_1/c", "property": "point defect", "of": {"defect": "Pt vacancy"}, "method": {"name": "r²SCAN supercell at one k-point, searched from several starting structures in PBEsol, corrected for its size, and set against HSE06's band edges", "program": "VASP 6.6.1, with our DFT code for the band edges and the permittivity, and pydefect 0.10.1 for the correction"}, "notes": ["Charges from +2 to −4 were calculated, in a supercell of 114 atoms whose images lie 10.0 Å apart. There, at one mean-value k-point, away from Γ, VASP relaxed 40 defect structures with PBEsol, and then, with r²SCAN, the best at each charge that the defect held. A relaxation stops, often at its first step in the second functional, once it is predicted to gain under 4 meV more in the first or 8 meV in the second, and that gain is counted. One that runs out of steps may have up to 50 meV left. The size correction (after Kumagai and Oba) uses a static permittivity of 6.8 to 9.0 by axis.", "The band edges are HSE06's, by our DFT code, 4.6 eV apart. Aligned by the mean electrostatic potential, HSE06's valence-band top lies 1.00 eV below r²SCAN's, and its conduction-band bottom 0.54 eV above r²SCAN's, whose gap is 3.03 eV with the supercell's settings. These values leave out spin–orbit coupling, which narrows the ground state's gap by 0.02 eV. Unless it is said below, a deep level stays put while those edges move, so its depth changes by that edge's shift.", "Only the nearest neighbours are listed, so longer bonds may be left out.", "The remaining notes are on the crystal's structure and ground state.", "In our tests on compounds of Rh, Ir, Pd, Pt or Au with oxygen or a halogen, the gap in r²SCAN was typically 30 to 50% narrower than HSE06's, which may itself be too wide."], "caution": "Some of these results are doubtful; see the notes after them.", "structure": {"cell": {"a": 5.973, "b": 11.013, "c": 5.987, "beta": 113.07}, "sites": [["Sr", "4e", 0.2726, 0.1277, 0.6049], ["Pt", "2a", 0, 0, 0], ["O", "4e", 0.0173, 0.1691, 0.8747], ["O", "4e", 0.118, 0.5616, 0.2478], ["O", "4e", 0.3471, 0.0263, 0.2354], ["O", "4e", 0.4423, 0.7298, 0.4725], ["H", "4e", 0.1471, 0.6924, 0.734], ["H", "4e", 0.2398, 0.6253, 0.3354], ["H", "4e", 0.3643, 0.7396, 0.0751], ["H", "4e", 0.4106, 0.0872, 0.1586]], "relaxed_in": "r²SCAN", "starting_structure": "a calculated one from the Materials Project"}, "values": {"stable_charges": null, "transition_levels": null, "formation_energy_with_fermi_level_at_valence_band_top_eV": null, "formation_energy_with_fermi_level_in_mid_gap_eV": null}, "ground_state": {"method": "r²SCAN", "program": "our DFT code", "energy_above_hull_meV_per_atom": 0, "magnetic_order": "none"}, "notes_on_the_results": {"notes": ["The defect's levels aren't settled, since at a charge of −3 a run didn't finish or didn't settle.", "The study goes on without counting those runs of the defect, so none of the numbers below is settled. As the Fermi level rises through the gap, the defect's charge goes from 0 to −2, then −4. (0/−2) isn't settled: at a charge of −1, its hole might trap itself in so polar a crystal, and no distortion that would trap it was calculated. Whatever that state's energy, the charges 0 and −2 cross 1.66 eV above the valence-band top and 2.91 eV below the conduction-band bottom. The charge of 0 may not be stable at all, since the state at a charge of −1 may lie lower. (−2/−4) lies 2.72 eV above the valence-band top and 1.85 eV below the conduction-band bottom. It takes more than one electron at once, but there the charge −3 lies 0.08 eV higher with its hole self-trapped (and its self-interaction taken out), so near that a negative U isn't shown.", "At a charge of −4, one H atom nearby moves 1.0 Å towards the site, and then has 1 O at 0.98 Å, while 5 other H atoms move 0.6 to 1.0 Å towards the site. At a charge of −2, one H atom nearby moves 1.9 Å towards the site, and then has 1 O at 1.02 Å, while 2 other H atoms move 1.0 Å towards the site, and two O have formed a bond of 1.48 Å. At a charge of 0, one O atom nearby moves 1.7 Å, into the empty site, and then has 2 O at 1.42 to 1.50 Å.", "Formation energy, not settled: 3.89 eV with the Fermi level in mid-gap (5.15 eV at the valence-band top and −4.38 eV at the conduction-band bottom), under the conditions of growth that favour the defect most, with a chemical potential, counted from the element at 0 K, of −0.43 eV for Pt, in equilibrium with O₂ gas at 1000 K and 1 bar and solid Sr(OH)₂·H₂O from the Materials Project. Under the conditions that favour it least, it costs 0.43 eV more. Where the energy is below zero, the defect would form until it had moved the Fermi level.", "At a charge of −3 the defect can capture an electron from the conduction-band bottom, which frees 1.92 eV. Its luminescence isn't settled, since its levels aren't, so these numbers are only for information. The atoms then move, by 3.2 amu^½ Å in mass-weighted distance, and give 1.82 eV to phonons, so the emission peaks at 0.11 eV. Of that relaxation, 0.33 eV is the correction for the cell's size, mostly for the ions' polarisation beyond it. The motion and its forces are only those within the cell. By the forces that set off that motion, the phonons' mean energy is 90 meV, and so the Huang–Rhys factor is 20. That makes the band 0.95 eV wide at half its height in the cold, and 0.98 eV at 300 K. The two states' parabolas cross 0.00 eV up, which is the classical barrier to capture without light. Any error in HSE06's gap passes into these energies. This capture is at the level (−3/−4), 2.65 eV above the valence-band top and 1.92 eV below the conduction-band bottom. That isn't among the levels above, since the state at a charge of −3 misses being stable by 0.08 eV where it comes nearest. In that state the hole traps itself. 87% of its orbital is on one O. The O's bond to H, of 0.98 Å, lengthens by 0.39 Å, and its 2 bonds to Sr, of 2.44 to 2.47 Å, lengthen by between 0.07 and 0.12 Å. A bond forms between one H and one O, which close from 1.96 to 1.11 Å.", "At a charge of +2, 0, −1, −2 and −3 at least one starting structure didn't settle, or rearranged the whole cell, and is left out. At a charge of −2 or above, the vacancy's holes can bond the anions around it in many ways. So further starting structures brought those anions together, or moved one towards the empty site. The most promising new structures, if any, were also relaxed in r²SCAN, and count where it finds them clearly lower. A still lower one isn't ruled out.", "These further numbers aren't settled. With a calculated band mass of 9.3 free-electron masses, a hydrogen-like model would bind the hole at a charge of −1 by roughly 7.9 eV, though it doesn't hold for so tight an orbit."], "on_the_method": {"known_error": "This sort of defect wasn't checked systematically, but donors' levels deeper than 0.1 eV were 0.4 eV from measured ones on average, and anion vacancies' 0.6 eV; formation energies were 0.5 eV off for Schottky and Frenkel pairs, nearly all in halides, and a like calculation of neutral oxygen vacancies was 0.8 eV off."}}, "run_times": {"this_property": ["Our DFT code, r²SCAN single point (38 atoms, 24 k-points): 15 s on 4 vCPUs (Intel Xeon).", "Our DFT code, HSE06 single point with band energies (38 atoms, 18 k-points, bands at 4 k-points): 2.6 min on 16 vCPUs (Intel Xeon).", "Our DFT code, r²SCAN single point with band energies (38 atoms, 60 k-points, bands at 4 k-points): 21 s on 16 vCPUs (Intel Xeon).", "Our DFT code, r²SCAN DFPT Γ-point phonons, permittivity and Born charges with their ground state (38 atoms, 24 k-points, further k-points of its own for the field's response): 82 s on 16 vCPUs (Intel Xeon).", "pydefect, finite-size charge corrections, 38 runs: 2 to 4 s each on 4 vCPUs (AMD EPYC), summing to 1.8 min.", "Its runs, timed or not, include those on the perfect crystal, and any on an element, but not those behind its hull of competing phases."]}}